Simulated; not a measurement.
{"formula": "La3Mg3AuTl2", "space_group": "P-62m", "property": "Mössbauer parameters", "of": {"nucleus": "197Au"}, "method": {"name": "r²SCAN", "program": "dft", "known_error": "Those of linear gold(I) were 11 to 38% too small, and those of square-planar gold(III) up to 1.9 mm/s off, most of all where the measured one is near zero."}, "notes": ["Spin–orbit coupling is left out, which can move the gradients at and beside Au and Tl. In our tests it moved some heavy elements' by next to nothing, and Bi's in Bi₂Se₃ by over half.", "The line was fitted to shifts from −1.47 to +2.45 mm/s, so one outside that range may be further off."], "structure": {"cell": {"a": 7.804, "c": 4.715}, "sites": [["La", "3f", 0.407, 0, 0], ["Mg", "3g", 0.7698, 0, 0.5], ["Au", "1a", 0, 0, 0], ["Tl", "2d", "1/3", "2/3", 0.5]], "relaxed_in": "r²SCAN", "starting_structure": "a calculated one from the Open Quantum Materials Database"}, "values": {"sites": {"Au": {"isomer_shift_mm_per_s": null, "quadrupole_splitting_mm_per_s": -0.74, "Vzz_1e21_V_per_m2": -6.97, "asymmetry": 0, "Vzz_axis": "along c"}}}, "ground_state": {"method": "r²SCAN", "program": "dft", "energy_above_hull_meV_per_atom": 5, "magnetic_order": "none"}, "notes_on_the_results": {"notes": ["The parameters are for atoms at rest. Velocities are for the γ ray of 77.3 keV. The splitting has the sign of eQVzz, for the ground level's tabulated quadrupole moment Q of +547 mb (Stone, IAEA, INDC(NDS)-0833, 2021).", "At Au the isomer shift comes out as +5.42 mm/s.", "By Löwdin's projections in the DFT code, Au's d orbitals hold 9.67 electrons, and dxy + dx²−y² − (dxz + dyz)/2 − dz² is −0.04, with z along the axis of Vzz. These counts move charge from anions to cations, so they compare only between sites with like neighbours, and to about 0.03 electron. A positive imbalance makes Vzz more positive, but uneven p orbitals, which aren't counted, often outweigh it.", "The isomer shift is against a source in Pt, from the density at the nucleus by a straight line that is fitted to the measured shifts of 12 sites. It misses those by nearly a fifth of their range, so the shift isn't given as a value."]}, "run_times": {"this_property": ["r²SCAN single point with electric field gradients (9 atoms, 2,057 k-points): 4.1 min on 4 vCPUs (Intel Xeon).", "r²SCAN single point with electric field gradients on a coarser k-mesh as a check (9 atoms, 896 k-points): 47 s on 4 vCPUs (Intel Xeon).", "r²SCAN single point (9 atoms, 539 k-points): 45 s on 4 vCPUs (Intel Xeon).", "Together these used 23 vCPU-minutes."]}}